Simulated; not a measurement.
{"material": "amorphous Al₅₈Mg₄₂ oxide", "family": "amorphous high-κ oxides", "design": {"base": "Al", "second": "Mg", "second_percent": 42, "third": null, "third_percent": 0, "fourth": null, "fourth_percent": 0, "nitrogen": 0}, "nominal_atomic_percent": {"Al": 25.33, "Mg": 18.34, "O": 56.33}, "method": "One cell of this glass, which learned potentials quenched from the melt and DFT then relaxed. One cell's values scatter about the glass's. Springs kept the hot anions from pairing. So fast a quench leaves more disorder than a real glass has, and the composition may really crystallise or unmix. VASP then calculated the cells in r²SCAN+rVV10 at one k-point, without spin. A cell counts as relaxed if no force is over 0.15 eV/Å. A learned potential proposes how the ions follow a strain or a field, and directions in which it slides are pinned. That can leave one cell's modulus a fifth too high. The moduli are Voigt's averages, an upper bound. Neighbours are counted within 1.32 times the cation's usual distance to its three nearest anions, and their means are over the cations. The mean bond length averages each kind of bond's median. The formation energy is from the elements' crystals and molecules, whose runs had their own cutoff and k-meshes, with no correction. The electrons' responses are plain r²SCAN's. The spectrum is of independent electrons on a finer mesh, with the empty bands raised by HSE06's shift. Tauc's line is fitted where α is 30,000 to 200,000 per cm, and no gap is given where it ends well below the cells' lowest transitions. The index is at 633 nm, from ε∞ in a finite field, with that spectrum's dispersion.", "check_against_measurements": {"summary": "Against measurements on dense films and bulk glasses of oxides and oxynitrides, this method's mean error, and its root-mean-square error in a change, were: density 1% low and 5% (45 cases); Young's modulus 18% low and 21% (29 cases); index 1% high and 3% (34 cases); dielectric constant κ 3% low and 37% (76 cases); Tauc gap 13% low and 23% (31 cases, and 1 with no value). Over amorphous materials of all sorts, they were 1% high and 2% for 50 bond lengths, and 1% high and 13% for 53 coordination numbers. No formation energy or thermal conductivity was compared.", "properties": {"density": {"bar": "met", "least_change_taken_as_resolved": "12%"}, "Young's modulus": {"bar": "missed, with an error in a change of 21% (23% among films), against a bar of 11% and 64% for predicting no change", "least_change_taken_as_resolved": "26%"}, "refractive index": {"bar": "missed, with an error in a change of 4.1% among films, against a bar of 3.5% and 19% for predicting no change", "least_change_taken_as_resolved": "7%"}, "dielectric constant κ": {"bar": "missed, with an error in a change of 37% (45% among films), against a bar of 15% and 90% for predicting no change", "least_change_taken_as_resolved": "57%"}, "Tauc gap": {"bar": "missed, with an error in a change of 23%, against a bar of 9% and 39% for predicting no change", "least_change_taken_as_resolved": "26%"}, "mean bond length": {"bar": "missed, with an error in a change of 2.7% among films, against a bar of 2% and 22% for predicting no change", "least_change_taken_as_resolved": "4%"}, "mean coordination number": {"bar": "missed, with an error in a change of 13% (15% among films), against a bar of 10% and 69% for predicting no change", "least_change_taken_as_resolved": "17%"}}}, "atoms_in_the_cell": {"Al": 26, "Mg": 18, "O": 57}, "density_g_per_cm3": 3.053, "youngs_modulus_gpa": 144.163, "mean_coordination": 4.636, "mean_bond_length_angstrom": 1.903, "formation_energy_ev_per_atom": -3.115, "static_dielectric_constant": 9.216, "refractive_index": 1.668, "tauc_gap_ev": 5.016, "bulk_modulus_gpa": 103.355, "shear_modulus_gpa": 56.868, "electronic_dielectric_constant": 2.735, "hse06_gap_between_levels_at_gamma_ev": 5.018, "failures": [], "structure_from_the_learned_potential": {"cubic_cell_side_angstrom": 10.396, "positions_angstrom": {"Al": [[9.699, 3.97, 6.542], [9.057, 8.182, 2.879], [1.321, 8.076, 7.402], [6.864, 5.484, 6.23], [7.726, 7.375, 0.877], [5.402, 9.215, 2.433], [1.689, 9.846, 4.976], [1.593, 7.37, 3.259], [2.12, 2.626, 8.202], [5.754, 6.031, 9.397], [9.154, 3.202, 1.797], [9.238, 5.617, 3.832], [7.599, 0.873, 2.5], [7.209, 3.435, 7.727], [8.731, 10.036, 4.811], [6.534, 8.243, 7.72], [2.461, 9.846, 1.8], [1.283, 0.227, 9.176], [1.454, 5.287, 8.554], [4.873, 9.953, 5.421], [0.561, 1.848, 4.045], [3.68, 4.188, 0.095], [4.943, 1.8, 9.113], [9.057, 9.366, 8.259], [3.643, 2.323, 4.818], [1.758, 2.252, 1.185]], "Mg": [[6.549, 2.675, 4.36], [1.697, 5.265, 5.707], [8.944, 5.161, 9.446], [0.915, 5.25, 1.344], [10.095, 1.268, 6.612], [4.502, 4.151, 6.996], [6.954, 0.87, 6.684], [4.668, 1.971, 1.924], [6.645, 6.99, 3.941], [4.096, 7.423, 4.881], [8.584, 1.821, 9.47], [0.716, 7.803, 0.037], [3.935, 6.942, 1.527], [6.528, 10.059, 10.362], [4.217, 4.975, 4.102], [9.345, 7.364, 6.105], [9.647, 10.161, 0.897], [4.1, 9.182, 8.439]], "O": [[2.217, 1.313, 4.515], [4.804, 0.144, 9.598], [2.134, 9.075, 8.61], [9.854, 0.194, 9.238], [7.416, 7.126, 6.767], [5.721, 9.608, 6.93], [2.352, 3.912, 1.269], [1.771, 9.148, 3.298], [7.8, 2.624, 2.727], [7.976, 6.776, 2.513], [2.891, 1.138, 1.889], [6.642, 1.907, 8.515], [4.943, 1.275, 5.365], [1.907, 6.943, 1.552], [5.142, 5.902, 5.759], [3.888, 8.893, 1.653], [4.904, 6.526, 3.123], [4.718, 2.797, 0.168], [9.872, 4.618, 2.526], [7.667, 5.405, 4.635], [10.31, 7.057, 3.405], [1.963, 6.446, 7.37], [7.48, 0.868, 4.638], [7.51, 9.054, 8.955], [8.702, 10.127, 6.698], [3.866, 2.349, 7.845], [8.421, 8.317, 4.586], [3.293, 9.221, 5.644], [3.139, 3.861, 5.555], [2.53, 6.356, 4.315], [1.214, 9.78, 0.544], [0.427, 5.831, 9.862], [1.38, 1.105, 7.548], [9.073, 3.455, 0.065], [8.871, 9.995, 2.808], [4.676, 3.11, 3.525], [1.687, 1.88, 9.861], [0.265, 2.079, 2.234], [8.382, 4.839, 7.508], [6.444, 3.558, 6.134], [4.538, 5.688, 0.218], [0.788, 8.528, 5.829], [5.876, 0.503, 2.281], [7.404, 6.224, 10.038], [10.243, 2.87, 5.238], [0.822, 3.936, 7.571], [0.012, 0.324, 4.789], [5.204, 7.524, 8.618], [5.923, 4.66, 8.317], [2.817, 4.297, 8.967], [7.998, 0.816, 0.697], [10.104, 5.49, 5.517], [9.343, 8.184, 0.937], [5.494, 8.842, 4.167], [10.078, 7.954, 8.139], [8.797, 2.472, 7.448], [6.472, 8.527, 1.221]]}}, "structure_relaxed_by_dft": {"cubic_cell_side_angstrom": 10.371, "positions_angstrom": {"Al": [[9.676, 3.971, 6.526], [9.022, 8.166, 2.897], [1.321, 8.08, 7.359], [6.84, 5.443, 6.309], [7.71, 7.291, 0.925], [5.398, 9.162, 2.453], [1.649, 9.822, 4.952], [1.573, 7.351, 3.245], [2.125, 2.623, 8.177], [5.753, 6.02, 9.372], [9.175, 3.199, 1.736], [9.186, 5.594, 3.8], [7.575, 0.913, 2.563], [7.235, 3.409, 7.752], [8.674, 10.038, 4.802], [6.517, 8.247, 7.696], [2.466, 9.828, 1.796], [1.277, 0.238, 9.156], [1.485, 5.298, 8.513], [4.786, 9.86, 5.445], [0.567, 1.851, 4.036], [3.681, 4.177, 0.107], [4.95, 1.782, 9.122], [9.005, 9.37, 8.215], [3.676, 2.285, 4.793], [1.779, 2.241, 1.19]], "Mg": [[6.775, 3.139, 4.244], [1.664, 5.22, 5.693], [8.958, 5.17, 9.403], [0.926, 5.241, 1.319], [10.045, 1.272, 6.594], [4.507, 4.089, 6.956], [6.713, 1.067, 6.462], [4.711, 1.961, 1.937], [6.596, 6.908, 4.003], [4.051, 7.351, 4.888], [8.581, 1.798, 9.446], [0.707, 7.794, 0.036], [3.926, 6.919, 1.524], [6.53, 10.023, 0.023], [4.156, 4.936, 4.066], [9.337, 7.382, 6.088], [9.609, 10.12, 0.909], [4.099, 9.163, 8.453]], "O": [[2.217, 1.299, 4.494], [4.805, 0.134, 9.618], [2.125, 9.061, 8.593], [9.832, 0.184, 9.212], [7.373, 7.118, 6.71], [5.66, 9.584, 6.937], [2.367, 3.908, 1.294], [1.754, 9.126, 3.28], [7.786, 2.687, 2.627], [7.958, 6.701, 2.578], [2.923, 1.14, 1.885], [6.643, 1.916, 8.535], [4.87, 1.191, 5.414], [1.898, 6.93, 1.539], [5.145, 5.82, 5.722], [3.884, 8.858, 1.666], [4.883, 6.481, 3.12], [4.735, 2.804, 0.185], [9.867, 4.615, 2.495], [7.596, 5.185, 4.623], [10.272, 7.042, 3.417], [1.972, 6.455, 7.32], [7.488, 0.963, 4.533], [7.487, 9.017, 8.954], [8.612, 10.15, 6.668], [3.877, 2.343, 7.855], [8.359, 8.303, 4.585], [3.217, 9.121, 5.644], [3.132, 3.822, 5.522], [2.494, 6.301, 4.29], [1.207, 9.764, 0.547], [0.449, 5.838, 9.818], [1.367, 1.112, 7.526], [9.115, 3.458, 0.009], [8.848, 9.966, 2.81], [4.744, 3.101, 3.542], [1.692, 1.886, 9.841], [0.281, 2.079, 2.224], [8.357, 4.852, 7.475], [6.439, 3.395, 6.17], [4.541, 5.672, 0.215], [0.731, 8.52, 5.8], [5.879, 0.462, 2.249], [7.394, 6.157, 10.044], [10.199, 2.889, 5.202], [0.858, 3.963, 7.506], [10.363, 0.341, 4.781], [5.2, 7.505, 8.603], [5.946, 4.715, 8.204], [2.819, 4.292, 8.957], [8.0, 0.831, 0.72], [10.039, 5.497, 5.496], [9.311, 8.126, 0.968], [5.45, 8.786, 4.191], [10.04, 7.956, 8.093], [8.835, 2.512, 7.473], [6.471, 8.453, 1.256]]}}, "run_times": ["melt and quench on the learned potential PET-MAD-S 1.6 (with VASP's single points, to correct its pressure), 6 runs (101 to 103 atoms): 3,414 to 12,159 s each on 4 vCPUs (AMD EPYC, Intel Xeon).", "r²SCAN+rVV10 relaxation in VASP, 6 runs (101 to 103 atoms): 206 to 512 s each on 16 vCPUs (AMD EPYC, Intel Xeon).", "r²SCAN response to a field in VASP, 4 runs (101 to 103 atoms): 455 to 1,025 s each on 16 vCPUs (AMD EPYC, Intel Xeon).", "r²SCAN+rVV10 force constants in VASP, 4 runs (101 to 103 atoms): 420 to 1,118 s each on 16 vCPUs (AMD EPYC, Intel Xeon).", "r²SCAN+rVV10 elastic constants in VASP, 6 runs (101 to 103 atoms): 484 to 948 s each on 16 vCPUs (AMD EPYC, Intel Xeon).", "HSE06 levels in VASP, 4 runs (101 to 103 atoms): 84 to 243 s each on 16 vCPUs (AMD EPYC, Intel Xeon).", "r²SCAN optical spectrum in VASP, 4 runs (101 to 103 atoms): 249 to 427 s each on 16 vCPUs (AMD EPYC, Intel Xeon)."]}